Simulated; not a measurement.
{"formula": "Fe2AlB2", "space_group": "Cmmm", "property": "phonon spectrum", "method": {"name": "harmonic phonons by finite displacements in r²SCAN", "program": "The DFT code for the forces and phonopy 4.13 for the dynamical matrices, with our own scripts for the force constants, their interpolation and the sums", "known_error": "In our tests on crystals that r²SCAN makes magnetic metals, the highest optical frequency at Γ, without any longitudinal shift, was typically 4% from the measured one and at worst 19% (12 crystals), but it gave a stable ferromagnet (hcp Co) a large imaginary mode in two programs. Those tests had phonopy's usual interpolation, and not this one, which hasn't been tested against measurement. It's least sure for the softest sound waves, which it can make too stiff or too soft, and so for the displacements, above all in layers, chains or molecules."}, "notes": ["The force constants are from frozen waves at 13 distinct wavevectors, on a superlattice that is at least 8 Å across.", "The electrons are smeared by 0.15 eV, which weakens any anomaly that comes from the Fermi surface.", "On a superlattice under 10 Å across the displacements may be off by 5% or more, since it has few of the long waves on which they rest.", "The sums over the modes are given whether or not the crystal survives to each temperature, and leave out anharmonicity, thermal expansion, the electrons' part and the spins' part.", "The k-points can move a metal's low modes far: in our tests a denser mesh raised one by half in one metal, and made a large imaginary one real in another.", "An instability that the Fermi surface causes between the calculated wavevectors could be missed, as could a weak one to a uniform strain.", "The Debye temperature is that of a Debye spectrum with the same mean frequency, and can lie far from the usual one, which rests on the sound waves.", "Wavevectors q are in the reciprocal axes of the conventional cell. After ≡ comes the shortest equivalent one.", "The remaining notes are on the crystal's structure and ground state.", "r²SCAN puts the magnetic metals Cr, Fe and Co too low in energy beside many of their compounds, so one that has been made can seem unstable, most of all where that element is among its competing phases.", "r²SCAN can give a metal moments that are too large, or that the real one lacks, and can choose the wrong order."], "caution": "The crystal's structure or ground state is in some doubt; see the notes after the results.", "structure": {"cell": {"a": 2.89, "b": 10.939, "c": 2.864}, "sites": [["Fe", "4i", 0, 0.1472, 0], ["Al", "2c", 0.5, 0, 0.5], ["B", "4j", 0, 0.2943, 0.5]], "relaxed_in": "r²SCAN", "starting_structure": "a measured one from the Crystallography Open Database"}, "values": {"has_imaginary_modes": false, "highest_frequency_cm-1": 918, "optical_frequencies_at_gamma_cm-1": [219, 248, 249, 253, 320, 361, 492, 519, 527, 626, 715, 904], "frequencies_at_zone_boundary_cm-1": {"q = (1, 0, 0) ≡ (0, 1, 0)": [119, 120, 167, 182, 191, 261, 275, 279, 413, 491, 515, 527, 603, 722, 903], "q = (0, 0, 1/2)": [212, 219, 237, 251, 270, 276, 307, 329, 358, 473, 558, 589, 647, 670, 893], "q = (1, 0, 1/2) ≡ (0, 1, 1/2)": [214, 230, 235, 259, 273, 275, 295, 330, 388, 473, 510, 586, 626, 677, 893], "q = (1/2, 1/2, 0)": [227, 235, 240, 240, 241, 285, 306, 344, 358, 525, 525, 525, 556, 870, 877], "q = (1/2, 1/2, 1/2)": [235, 242, 269, 278, 279, 294, 317, 322, 351, 503, 529, 556, 559, 835, 836]}, "dispersion_cm-1": {"(ζ, 0, 0)": {"ζ = 0": [0, 0, 0, 219, 248, 249, 253, 320, 361, 492, 519, 527, 626, 715, 904], "ζ = 1/4*": [136, 144, 215, 240, 253, 267, 277, 323, 360, 528, 533, 544, 582, 748, 918], "ζ = 1/2": [227, 235, 236, 241, 243, 291, 299, 345, 356, 524, 525, 526, 556, 871, 876], "ζ = 3/4*": [175, 179, 196, 208, 262, 277, 293, 306, 383, 527, 530, 552, 558, 749, 918], "ζ = 1": [119, 120, 167, 182, 191, 261, 275, 279, 413, 491, 515, 527, 603, 722, 903]}, "(0, ζ, 0)": {"ζ = 0": [0, 0, 0, 219, 248, 249, 253, 320, 361, 492, 519, 527, 626, 715, 904], "ζ = 1/4*": [38, 38, 64, 213, 234, 252, 263, 315, 371, 492, 518, 527, 623, 716, 903], "ζ = 1/2": [73, 74, 123, 198, 214, 256, 272, 303, 392, 492, 516, 527, 615, 719, 903], "ζ = 3/4*": [104, 104, 170, 179, 194, 260, 277, 286, 408, 491, 515, 527, 606, 721, 903], "ζ = 1": [119, 120, 167, 182, 191, 261, 275, 279, 413, 491, 515, 527, 603, 722, 903]}, "(0, 0, ζ)": {"ζ = 0": [0, 0, 0, 219, 248, 249, 253, 320, 361, 492, 519, 527, 626, 715, 904], "ζ = 1/8*": [71, 72, 123, 234, 252, 254, 259, 316, 361, 494, 532, 549, 615, 708, 902], "ζ = 1/4*": [135, 137, 223, 254, 262, 262, 265, 325, 351, 491, 559, 589, 593, 692, 899], "ζ = 3/8*": [186, 190, 248, 256, 271, 275, 286, 336, 347, 480, 566, 581, 631, 677, 895], "ζ = 1/2": [212, 219, 237, 251, 270, 276, 307, 329, 358, 473, 558, 589, 647, 670, 893]}}, "density_of_states": {"bin_width_cm-1": 50, "percent_of_modes": [0, 1, 2, 5, 14, 24, 10, 5, 0, 2, 13, 10, 2, 1, 3, 1, 1, 4, 3]}, "mean_frequency_cm-1": 415, "mean_frequency_by_element_cm-1": {"Fe": 261, "Al": 314, "B": 620}, "debye_temperature_of_the_mean_frequency_K": 796, "widest_gap_cm-1": 60, "branch_groups": [{"branches": 9, "range_cm-1": [0, 413], "kinetic_energy_percent": {"Fe": 65, "Al": 31}}, {"branches": 4, "range_cm-1": [473, 647], "kinetic_energy_percent": {"B": 92}}, {"branches": 2, "range_cm-1": [670, 918], "kinetic_energy_percent": {"B": 99}}], "zero_point_energy_meV_per_atom": 77.2, "vibrational_free_energy_meV_per_atom": {"50 K": 77, "100 K": 77, "200 K": 71, "298 K": 59, "600 K": -12, "1000 K": -160}, "vibrational_entropy_J_per_K_mol_atoms": {"50 K": 0.2, "100 K": 2.1, "200 K": 8.6, "298 K": 14.9, "600 K": 29.3, "1000 K": 41.3}, "isochoric_heat_capacity_J_per_K_mol_atoms": {"50 K": 0.8, "100 K": 5.4, "200 K": 13.5, "298 K": 17.9, "600 K": 22.6, "1000 K": 24.1}, "isochoric_specific_heat_at_298_K_J_per_g_K": 0.558, "mean_on_site_force_constant_N_per_m": {"Fe": 242, "Al": 168, "B": 263}, "rms_displacement_along_one_axis_at_298_K_Å": {"Fe": 0.053, "Al": 0.063, "B": 0.062}, "rms_displacement_along_one_axis_at_0_K_Å": {"Fe": 0.036, "Al": 0.046, "B": 0.053}, "rms_displacement_by_axis_at_298_K_Å": {"Fe": {"a": 0.053, "b": 0.053, "c": 0.052}, "Al": {"a": 0.067, "b": 0.054, "c": 0.068}, "B": {"a": 0.057, "b": 0.064, "c": 0.065}}}, "measured": ["The measured standard entropy is 18.58 J/(K·mol of atoms), from the measured heat capacity (Bai et al., Journal of the American Ceramic Society, 2020).", "A measured entropy includes any share of the spins and of the conduction electrons, and what expansion adds, which a value at a fixed volume leaves out.", "Measured: standard entropy 92.9 J/(mol K) (polycrystal, 298 K, from heat capacity measured from 4.2 K).", "Measured: standard entropy 92.9 J/(mol K), or 18.58 J/(K·mol of atoms) (polycrystal, 298 K, from heat capacity measured from 4.2 K)."], "ground_state": {"method": "r²SCAN", "program": "dft", "energy_above_hull_meV_per_atom": 5, "magnetic_order": "ferromagnetic"}, "notes_on_the_results": {"notes": ["For the interpolation, each force constant is shared among its pair's periodic images, with weights that fall as the seventh power of their distance, and the shares are then adjusted to meet Born and Huang's conditions of rotational invariance and zero stress. That leaves the modes at the superlattice's own wavevectors as they were calculated.", "The zone's boundary is listed only where a wave doubles the cell. The softest mode there has 85% of its kinetic energy on Fe and 15% on B, and moves the atoms mostly along a.", "The forces are those of its calculated ferromagnetic order at 0 K.", "The dispersion's lines are in the reciprocal axes of the conventional cell, and run from Γ up to the wave that doubles the primitive cell. A point with * is interpolated, which is least sure for the lowest branches, and can make a real mode imaginary, or an imaginary one real. On a superlattice under 10 Å across, a low mode with * can be off by half or more, as one was in our test of HfVGe.", "The remaining notes are on the crystal's structure and ground state.", "The crystal lies 5 meV per atom above another structure of this formula, one from our own calculations in space group Pbam."]}, "run_times": {"this_property": ["r²SCAN single point (5 atoms, 2,304 k-points, spin-polarised): 22 s on 4 vCPUs (AMD EPYC).", "r²SCAN single point, 53 runs (spin-polarised): from 21 s (5 atoms, 2,304 k-points) to 8.4 min (40 atoms, 288 k-points) on 16 vCPUs, summing to 2.3 h.", "phonopy, phonon spectrum and thermal properties from given force constants (5 atoms): 1 s on 4 vCPUs (AMD EPYC).", "phonopy, phonon spectrum and thermal properties from given force constants (5 atoms): 4 s on 1 vCPU (Intel Xeon).", "phonopy, phonon density of states from given force constants (5 atoms): 1 s on 1 vCPU (Intel Xeon).", "phonopy, phonon dispersion from given force constants (5 atoms): 1 s on 1 vCPU (Intel Xeon).", "Together these used 37 vCPU-hours."]}}